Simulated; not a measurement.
{"formula": "SrCl2F8", "space_group": "I422", "property": "relaxed structure and formation energy", "method": {"name": "r²SCAN", "program": "dft", "known_error": "On oxides and halides in our tests, it missed measured formation enthalpies by 0.07 eV per atom and volumes by 1% on average. Its competing phases and elements may have used any of our builds. Put on one zero, their energies agreed within 0.13 meV per atom in nine of ten, but about one magnetic run in fifty ended in another state."}, "notes": ["A learned potential took the relaxation's first steps, and DFT finished it. No distortion of lower symmetry was looked for, except any that an order of spins or orbitals brings, so the crystal may be unstable against one.", "The hull is built from a list of measured and predicted phases of these elements, in the same method. Most of those were relaxed by a learned potential and then loosely by DFT, which in a few left the potential's cell as it was.", "The formation energy is relative to fcc Sr (ferromagnetic in r²SCAN, unlike the real metal; the moments lower that metal by about 8 meV per Sr atom), Cl₂ molecules and F₂ molecules.", "Our list of phases has no other structure of this formula, so none was compared.", "The gap of a halide in r²SCAN is typically 25 to 35% too narrow, by our tests."], "structure": {"cell": {"a": 5.768, "c": 10.531}, "sites": [["Sr", "2a", 0, 0, 0], ["Cl", "4d", 0, 0.5, 0.25], ["F", "16k", 0.1526, 0.3384, 0.8722]], "relaxed_in": "r²SCAN", "before_relaxation": {"source": "a calculated one from the Alexandria database", "space_group": "I422", "cell": {"a": 5.869, "c": 10.663}, "sites": [["Sr", "2a", 0, 0, 0], ["Cl", "4d", 0, 0.5, 0.25], ["F", "16k", 0.1506, 0.3383, 0.8718]]}}, "values": {"formation_energy_eV_per_atom": -1.611, "energy_above_hull_meV_per_atom": 33, "cohesive_energy_eV_per_atom": 2.65, "band_gap_eV": 3.91, "gap_is_direct": false, "least_direct_gap_eV": 3.98, "density_g_per_cm3": 2.94, "volume_Å3_per_atom": 15.92, "magnetic_order": "none", "dimensions_of_bonding": 3, "is_polar": false, "nearest_neighbours_Å": {"Cl–F": 1.82, "Sr–F": 2.53}, "neighbours": {"Sr": "8 F at 2.53 Å [SrF₈ square antiprism]", "Cl": "4 F at 1.82 Å", "F": "1 Cl at 1.82 Å and 1 Sr at 2.53 Å"}, "lowest_mixture_of_other_formulas": [{"formula": "ClF3", "space_group": "P2_1/c", "share_of_atoms": 0.727, "formation_energy_eV_per_atom": -0.67, "structure_is_from": "the Materials Project"}, {"formula": "SrF2", "space_group": "Fm-3m", "share_of_atoms": 0.273, "formation_energy_eV_per_atom": -4.24, "structure_is_from": "the Materials Project"}], "energy_above_that_mixture_meV_per_atom": 33}, "notes_on_the_results": {"notes": ["Through its 8 F, Sr shares corners with 8 Cl. Through its 4 F, Cl shares corners with 4 Sr.", "The relaxed crystal is itself among the listed phases, one from Alexandria.", "No moments survive from a start with parallel spins.", "The band gap is indirect, from a point near k = (0, 0, 0.43) to the zone-boundary point k = (0, 0, 1). The least direct gap lies at a point near k = (0, 0, 0.86). Here k is in the reciprocal axes of the conventional cell."]}, "run_times": {"relaxation_and_ground_state": ["The learned potential PET-MAD, first guess at the structure, which DFT may not use (11 atoms): 12 s on 4 vCPUs (AMD EPYC).", "r²SCAN single point, 2 runs (11 atoms): 12 s (75 k-points, spin-polarised) and 17 s (245 k-points) on 4 vCPUs (Intel Xeon).", "r²SCAN relaxation (11 atoms, 75 k-points, 6 steps): 13 s on 4 vCPUs (Intel Xeon).", "r²SCAN single point with band energies, 3 runs (11 atoms, 75 k-points): from 7 s (bands at 5 k-points) to 12 s (bands at 40 k-points) on 4 vCPUs (Intel Xeon), summing to 27 s.", "Together these used 5.4 vCPU-minutes."]}}